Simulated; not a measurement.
{"formula": "CrSeS", "space_group": "P-3m1", "property": "band gap and magnetic moments under pressure", "method": {"name": "r²SCAN+rVV10, from cells of slightly less and more volume with the shape and atoms relaxed, at 0 K", "program": "dft", "known_error": "In our tests of r²SCAN on nine mostly stiff crystals without moments, the gap's dE/d ln V was on average 1.0 eV from the measured one and its dE/dP 7 meV per GPa, though a soft crystal's error per GPa can be many times that, and those tests say nothing of a magnet's slopes."}, "notes": ["Its molecules, chains or layers are only weakly bound to one another, so the modulus, and any slope per GPa, is rough.", "The remaining notes are on the crystal's structure and ground state.", "Without a U, the gap in r²SCAN+rVV10 of a compound with moments on an open d shell can be several times too narrow.", "r²SCAN+rVV10 can choose the wrong magnetic order, or give one to a crystal that really has none."], "caution": "Some of these results are doubtful; see the notes after them.", "structure": {"cell": {"a": 3.214, "c": 12.527}, "sites": [["Cr", "2c", 0, 0, 0.2341], ["Se", "2d", "1/3", "2/3", 0.3635], ["S", "2d", "1/3", "2/3", 0.1224]], "relaxed_in": "r²SCAN+rVV10", "starting_structure": "a calculated one from the Open Quantum Materials Database"}, "values": {"gap_slope_with_pressure_meV_per_GPa": -85.0, "gap_slope_with_log_volume_eV": 2.58, "least_direct_gap_slope_with_log_volume_eV": 0.29, "log_moment_slope_with_log_volume": 0.68, "hydrostatic_bulk_modulus_GPa": 30.3}, "ground_state": {"method": "r²SCAN+rVV10", "program": "dft", "energy_above_hull_meV_per_atom": 205, "band_gap_eV": 0.35, "magnetic_order": "antiferromagnetic", "kind_of_order_is_decided_in_this_method": false}, "notes_on_the_results": {"notes": ["With 1% less and more volume (steps of 0.01 in ln V), and the shape and atoms relaxed, in the same magnetic order, the pressure changes by +0.32 and −0.28 GPa, which is a bulk modulus of 30.3 GPa. Each 1% of volume changes a by 0.12% and c by 0.76%.", "The r²SCAN+rVV10 gap changes by −27 meV when squeezed and by +24 meV when stretched, so dE/d ln V is 2.58 eV and dE/dP is −85.0 meV per GPa.", "The least direct gap changes by −3 meV when squeezed and by +2 meV when stretched, so its dE/d ln V is 0.29 eV and its dE/dP is −9.4 meV per GPa.", "The integral of the spin density's size, which is 0.84 μB per atom, changes by −0.72% when squeezed and by +0.65% when stretched, so d ln m/d ln V is 0.68.", "A slope of under 1 eV in the volume is within the method's error, so even its sign is unsure.", "The remaining notes are on the crystal's structure and ground state.", "The magnetic order is undecided, since the states that were compared may fill their orbitals differently.", "In its magnetic order, a distortion strains the crystal by up to 0.7% and shifts atoms by up to 0.02 Å, which is averaged out in the structure that is given."]}, "run_times": {"this_property": ["r²SCAN+rVV10 relaxation in a fixed cell, 9 runs (24 atoms, 80 k-points, spin-polarised): from 18 s (1 step) to 47 s (4 steps) on 16 vCPUs (AMD EPYC), summing to 4.6 min.", "r²SCAN+rVV10 single point with band energies, 3 runs (24 atoms, 80 k-points, bands at 34 k-points, spin-polarised): 25 to 30 s each on 16 vCPUs (AMD EPYC), summing to 83 s.", "Together these used 96 vCPU-minutes."]}}